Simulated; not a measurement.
{"formula": "HfZr2Se6", "space_group": "P-3m1", "property": "dielectric response", "method": {"name": "r²SCAN perturbation theory for the field, and r²SCAN+rVV10 finite displacements for the vibrations, at 0 K", "program": "dft"}, "notes": ["In our tests on crystals that have gaps under 1.5 eV and no Pb or Bi, the electronic permittivity was up to 40% off.", "The indices and the reflectance, at normal incidence, hold well below the gap and above the vibrations, and the polarisability is by Clausius and Mossotti's relation. A single permittivity is a mean over directions, and the single index and the reflectance follow from the mean electronic permittivity. The principal indices are listed lowest first, and the birefringence is their spread.", "Tensors have x along a and y in the plane of a and b, and a Born tensor is that of the atom at its site's listed position, with a row for each direction of the field. An element's sites are numbered in the structure's order.", "The listed frequencies are harmonic, at Γ and transverse, with each degenerate set given once. Stability away from Γ wasn't calculated.", "The values leave out spin–orbit coupling.", "The remaining notes are on the crystal's structure and ground state.", "With spin–orbit coupling a gap in r²SCAN+rVV10 is usually too narrow, so it needn't be nearer the real one than the gap without."], "caution": "Some of these results are doubtful; see the notes after them.", "structure": {"cell": {"a": 3.776, "c": 18.574}, "sites": [["Hf", "1a", 0, 0, 0], ["Zr", "2c", 0, 0, 0.3333], ["Se", "2d", "1/3", "2/3", 0.0834], ["Se", "2d", "1/3", "2/3", 0.418], ["Se", "2d", "1/3", "2/3", 0.7515]], "relaxed_in": "r²SCAN+rVV10", "starting_structure": "a calculated one, made by putting other elements into a structure from the Materials Project or the Crystallography Open Database and relaxing it with the learned potential PET-OMat"}, "values": {"static_permittivity": 36.2, "electronic_permittivity": 10.3, "ionic_permittivity": 25.9, "refractive_index": 3.21, "principal_refractive_indices": [2.507, 3.503, 3.503], "birefringence": 0.996, "reflectance_below_the_gap": 0.275, "electronic_polarisability_Å3_per_formula_unit": 41.4, "static_permittivity_tensor": [[50.8, 0, 0], [0, 50.8, 0], [0, 0, 6.9]], "electronic_permittivity_tensor": [[12.3, 0, 0], [0, 12.3, 0], [0, 0, 6.29]], "born_charges_e": [{"site": "Hf", "mean": 5.18, "tensor": [[6.8, 0, 0], [0, 6.8, 0], [0, 0, 1.95]]}, {"site": "Zr", "mean": 5.39, "tensor": [[7.14, 0, 0], [0, 7.14, 0], [0, 0, 1.87]]}, {"site": "Se1", "mean": -2.6, "tensor": [[-3.4, 0, 0], [0, -3.4, 0], [0, 0, -0.99]]}, {"site": "Se2", "mean": -2.69, "tensor": [[-3.57, 0, 0], [0, -3.57, 0], [0, 0, -0.93]]}, {"site": "Se3", "mean": -2.69, "tensor": [[-3.57, 0, 0], [0, -3.57, 0], [0, 0, -0.92]]}], "infrared_active_frequencies_cm-1": [19, 36, 107, 117, 147, 192, 224, 259], "permittivity_that_each_adds": [0.01, 0.0, 9.38, 16.3, 0.0, 0.0, 0.1, 0.1], "other_optical_frequencies_cm-1": [22, 40, 119, 148, 152, 194, 199, 267], "highest_polar_longitudinal_frequency_cm-1": 266}, "ground_state": {"method": "r²SCAN+rVV10", "program": "dft", "energy_above_hull_meV_per_atom": 1, "magnetic_order": "none"}, "notes_on_the_results": {"notes": ["The least direct gap is only 1.35 eV in r²SCAN+rVV10, whose gaps are usually too narrow, so the electronic permittivity and the figures that grow with it may be too large. In our tests r²SCAN's ε∞ was 7% above measurement in GaAs, but 29% in Cu₂O, whose band edge has d states.", "Of the 25.9 that the ions add to the mean permittivity, 16.3 comes from the vibration at 117 cm⁻¹ (kinetic energy 62% Zr and 37% Se) and 9.38 from that at 107 cm⁻¹ (54% Se and 45% Hf). The polar vibrations' mean frequency, weighted by what each adds and taken over inverse squares, is 114 cm⁻¹.", "The lowest optical vibration's kinetic energy is 51% Se, 33% Hf and 15% Zr, and the highest one's 63% Zr and 37% Se.", "The lowest frequency is too near zero to tell whether the crystal would distort, since for such a vibration a real one under 20 cm⁻¹ can't be told from an imaginary one.", "The structure's symmetry forbids piezoelectricity.", "The remaining notes are on the crystal's structure and ground state.", "The crystal's relaxation moved far from the starting structure.", "At its size, the gap in r²SCAN+rVV10 is typically 20 to 40% too narrow, by our tests, and can be under half the real one."], "on_the_method": {"known_error": "In our tests against measurements, in r²SCAN, electronic permittivities over 5, in transition metals' compounds, were typically 16% too high (12 crystals), and static ones from 20 to 40 were 16% off (20, mostly measured at room temperature)."}}, "run_times": {"this_property": ["r²SCAN+rVV10 finite-difference Γ-point phonons with their ground state (9 atoms, 144 k-points): 50 s on 16 vCPUs (AMD EPYC).", "r²SCAN DFPT permittivity and Born charges with their ground state (9 atoms, 144 k-points, 576-point k-mesh for the density and further k-points of its own for the field's response): 5.0 min on 4 vCPUs (Intel Xeon Platinum 8488C).", "Together these used 33 vCPU-minutes."]}}